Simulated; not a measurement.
{"formula": "Bi11Co2O20", "space_group": "P1", "property": "band gap", "method": {"name": "HSE06, without phonons or spin–orbit coupling, but for the values that name the coupling", "program": "dft", "known_error": "In our tests on 44 magnetic insulators of 3d metals, HSE06 missed the measured gap, mostly an edge of absorption, by 0.7 eV on average, and was usually too wide."}, "notes": ["That is with the moments along c, and is only an estimate, since a magnet's band edges may be other states in the two methods.", "The remaining notes are on the crystal's structure and ground state.", "r²SCAN+U can choose the wrong magnetic order, or give one to a crystal that really has none."], "caution": "The crystal's structure or ground state is in some doubt; see the notes after the results.", "values": {"band_gap_eV": 2.23, "gap_type": "direct", "valence_top_at": "Γ", "conduction_bottom_at": "Γ", "least_direct_gap_eV": 2.23, "band_gap_with_spin_orbit_eV": 2.24, "sizes_of_the_largest_moments_within_atomic_spheres_μB": {"Co": 3.01, "O": 0.45}}, "structure": {"cell": {"a": 9.008, "b": 8.832, "c": 8.599, "alpha": 108.86, "beta": 108.87, "gamma": 110.3}, "sites": [["Bi", "1a", 0, 0, 0], ["Bi", "1a", -0.0145, 0.6416, 0.3332], ["Bi", "1a", 0.1562, 0.1452, 0.6903], ["Bi", "1a", 0.1989, 0.5405, 0.0539], ["Bi", "1a", 0.2898, 0.8361, 0.8247], ["Bi", "1a", 0.3659, 0.0434, 0.3891], ["Bi", "1a", 0.6208, 0.6672, -0.0008], ["Bi", "1a", 0.6521, 0.8225, 0.477], ["Bi", "1a", 0.701, 0.1889, 0.8816], ["Bi", "1a", 0.8025, 0.4956, 0.6784], ["Bi", "1a", 0.8578, 0.1871, 0.3398], ["Co", "1a", 0.345, 0.4348, 0.5166], ["Co", "1a", 0.5001, 0.3642, 0.2126], ["O", "1a", 0.1053, 0.9522, 0.8012], ["O", "1a", 0.1248, 0.221, 0.4245], ["O", "1a", 0.141, 0.7069, 0.9349], ["O", "1a", 0.0853, 0.604, 0.5613], ["O", "1a", 0.2385, 0.7121, 0.3091], ["O", "1a", 0.2569, 0.9856, 0.5777], ["O", "1a", 0.3549, 0.4227, 0.3047], ["O", "1a", 0.3963, 0.5978, 0.7572], ["O", "1a", 0.4477, 0.353, -0.0106], ["O", "1a", 0.5078, 0.3455, 0.5995], ["O", "1a", 0.4907, 0.7382, 0.1733], ["O", "1a", 0.501, 0.1651, 0.2135], ["O", "1a", 0.6155, 0.0754, 0.5494], ["O", "1a", 0.7181, 0.5681, 0.3886], ["O", "1a", 0.7495, 0.9651, 0.0706], ["O", "1a", 0.7821, 0.7239, 0.8169], ["O", "1a", 0.8597, 0.45, 0.9216], ["O", "1a", 0.8707, 0.9553, 0.4428], ["O", "1a", 0.8812, 0.0972, 0.8335], ["O", "1a", 0.8989, 0.3446, 0.1873]], "relaxed_in": "r²SCAN+U (U = 2.3 eV on Co)", "starting_structure": "a calculated one from the Materials Project"}, "ground_state": {"method": "r²SCAN+U", "program": "dft", "energy_above_hull_meV_per_atom": 53, "band_gap_eV": 1.35, "band_gap_with_spin_orbit_eV": 1.36, "magnetic_order": "ferrimagnetic", "kind_of_order_is_decided_in_this_method": false}, "notes_on_the_results": {"notes": ["Both edges belong to the minority spin.", "The gap with spin–orbit coupling is HSE06's, plus the 0.01 eV that the coupling adds to the gap in r²SCAN+U on this structure.", "The remaining notes are on the crystal's structure and ground state.", "The crystal's relaxation moved far from the starting structure.", "The magnetic order is undecided, since the lowest states are too close to rank with confidence.", "The gap depends on the order: in r²SCAN+U and on the same k-points, another state, with opposed spins and no net moment, has a gap that is 0.08 eV wider."]}, "run_times": {"this_property": ["HSE06 single point with band energies (33 atoms, 18 k-points, bands at 6 k-points, spin-polarised): 2.1 min on 32 vCPUs (Intel Xeon)."]}}